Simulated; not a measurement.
{"formula": "MgAlVO4", "space_group": "Imma", "property": "infrared spectrum", "method": {"name": "r²SCAN+U (U = 1 eV on V), from the harmonic vibrations at Γ and the Born charges, with those charges from Berry phases, and with the electronic permittivity in HSE06", "program": "dft", "known_error": "In our tests of r²SCAN on 200 measured infrared and Raman lines of 41 crystals, half of the frequencies were within 1.6% and nine in ten within 7%, soft ones worst, but no intensity was compared with a measurement; none of those tests was on a magnet."}, "notes": ["In our tests HSE06's electronic permittivity was 5% below the measured one in MnO, and 7 to 25% below PBEsol+U's in four oxides.", "By symmetry, the optical modes are 5Ag + 2B1g + 4B2g + 4B3g, seen in Raman spectra alone; 8B1u + 6B2u + 6B3u, seen in infrared spectra alone; and 4Au, seen in neither.", "Only a few kinds of bond are examined in naming a mode's motion, so it may also stretch others.", "The magnetic order has less symmetry than the atoms, and the modes are averaged over its domains, so any splitting that it causes is left out.", "The lines are at their harmonic, transverse frequencies, and a negative one is imaginary. Stability away from Γ wasn't calculated. Intensities are areas, averaged over directions and for a mole of the formula as it's written. A relative one has the largest as 100, and is null where symmetry forbids the line. Brackets give the direction of the field that is absorbed. Only the main shares of the kinetic energy are given.", "The remaining notes are on the crystal's structure and ground state.", "In our tests on oxides, the gap in r²SCAN with a U missed measured ones by 0.5 eV on average, and was about as often too wide as too narrow.", "r²SCAN+U can choose the wrong magnetic order, or give one to a crystal that really has none."], "caution": "Some of these results are doubtful; see the notes after them.", "values": {"infrared_active_lines": 20, "strongest_line_cm-1": null, "as_calculated_for_the_unstable_structure": {"strongest_line_cm-1": 432, "its_intensity_km_per_mol": 888, "total_intensity_km_per_mol": 5356, "highest_polar_longitudinal_frequency_cm-1": 858, "lines": [{"frequency_cm-1": -262, "symmetry": "B1g", "relative_intensity": null, "raman_active": true, "kinetic_energy": "O 100%"}, {"frequency_cm-1": 204, "symmetry": "B3u (∥ a)", "relative_intensity": 0, "raman_active": false, "kinetic_energy": "Mg 61%, V 21%, O 18%"}, {"frequency_cm-1": 206, "symmetry": "B2u (∥ b)", "relative_intensity": 0, "raman_active": false, "kinetic_energy": "V 65%, Mg 20%"}, {"frequency_cm-1": 217, "symmetry": "Au", "relative_intensity": null, "raman_active": false, "kinetic_energy": "V 60%, Mg 26%"}, {"frequency_cm-1": 245, "symmetry": "B1u (∥ c)", "relative_intensity": 2, "raman_active": false, "kinetic_energy": "V 58%, O 18%"}, {"frequency_cm-1": 286, "symmetry": "B2u (∥ b)", "relative_intensity": 0, "raman_active": false, "kinetic_energy": "V 47%, Al 26%, O 18%"}, {"frequency_cm-1": 298, "symmetry": "B3g", "relative_intensity": null, "raman_active": true, "kinetic_energy": "O 50%, Al 50%"}, {"frequency_cm-1": 304, "symmetry": "B2g", "relative_intensity": null, "raman_active": true, "kinetic_energy": "O 77%, Al 23%"}, {"frequency_cm-1": 310, "symmetry": "Ag", "relative_intensity": null, "raman_active": true, "kinetic_energy": "O 57%, Al 43%"}, {"frequency_cm-1": 312, "symmetry": "B3u (∥ a)", "relative_intensity": 9, "raman_active": false, "kinetic_energy": "Mg 37%, O 35%, Al 27%"}, {"frequency_cm-1": 322, "symmetry": "B1u (∥ c)", "relative_intensity": 1, "raman_active": false, "kinetic_energy": "Mg 56%, V 35%"}, {"frequency_cm-1": 325, "symmetry": "Au", "relative_intensity": null, "raman_active": false, "kinetic_energy": "Mg 44%, V 39%, O 16%"}, {"frequency_cm-1": 330, "symmetry": "B2g", "relative_intensity": null, "raman_active": true, "kinetic_energy": "O 76%, Al 24%"}, {"frequency_cm-1": 349, "symmetry": "B1g", "relative_intensity": null, "raman_active": true, "kinetic_energy": "O 100%"}, {"frequency_cm-1": 397, "symmetry": "B3g", "relative_intensity": null, "raman_active": true, "kinetic_energy": "O 98%"}, {"frequency_cm-1": 411, "symmetry": "Ag", "relative_intensity": null, "raman_active": true, "kinetic_energy": "O 84%, Al 16%"}, {"frequency_cm-1": 413, "symmetry": "Au", "relative_intensity": null, "raman_active": false, "kinetic_energy": "O 72%, Mg 27%"}, {"frequency_cm-1": 424, "symmetry": "B3u (∥ a)", "relative_intensity": 60, "raman_active": false, "kinetic_energy": "O 52%, Mg 38%"}, {"frequency_cm-1": 429, "symmetry": "B2u (∥ b)", "relative_intensity": 49, "raman_active": false, "kinetic_energy": "O 54%, Mg 39%"}, {"frequency_cm-1": 432, "symmetry": "B1u (∥ c)", "relative_intensity": 100, "raman_active": false, "kinetic_energy": "O 54%, Mg 33%"}, {"frequency_cm-1": 442, "symmetry": "B3u (∥ a)", "relative_intensity": 22, "raman_active": false, "kinetic_energy": "O 72%, Mg 25%"}, {"frequency_cm-1": 452, "symmetry": "B2u (∥ b)", "relative_intensity": 59, "raman_active": false, "kinetic_energy": "O 79%, V 20%"}, {"frequency_cm-1": 482, "symmetry": "B1u (∥ c)", "relative_intensity": 21, "raman_active": false, "kinetic_energy": "V 35%, Al 29%, O 20%"}, {"frequency_cm-1": 503, "symmetry": "B2g", "relative_intensity": null, "raman_active": true, "kinetic_energy": "O 54%, Al 46%"}, {"frequency_cm-1": 506, "symmetry": "B3u (∥ a)", "relative_intensity": 5, "raman_active": false, "kinetic_energy": "Al 34%, V 33%, Mg 23%"}, {"frequency_cm-1": 510, "symmetry": "B1u (∥ c)", "relative_intensity": 13, "raman_active": false, "kinetic_energy": "Mg 50%, O 36%"}, {"frequency_cm-1": 514, "symmetry": "Au", "relative_intensity": null, "raman_active": false, "kinetic_energy": "O 97%"}, {"frequency_cm-1": 544, "symmetry": "B1u (∥ c)", "relative_intensity": 10, "raman_active": false, "kinetic_energy": "O 62%, Mg 17%, V 15%"}, {"frequency_cm-1": 550, "symmetry": "B2u (∥ b)", "relative_intensity": 6, "raman_active": false, "kinetic_energy": "V 31%, O 26%, Al 25%"}, {"frequency_cm-1": 569, "symmetry": "Ag", "relative_intensity": null, "raman_active": true, "kinetic_energy": "O 87%"}, {"frequency_cm-1": 581, "symmetry": "B3g", "relative_intensity": null, "raman_active": true, "kinetic_energy": "O 76%, Al 24%"}, {"frequency_cm-1": 591, "symmetry": "B2g", "relative_intensity": null, "raman_active": true, "kinetic_energy": "O 92%", "motion": "stretches Al–O"}, {"frequency_cm-1": 645, "symmetry": "B3u (∥ a)", "relative_intensity": 97, "raman_active": false, "kinetic_energy": "O 75%, Al 21%", "motion": "stretches Al–O"}, {"frequency_cm-1": 653, "symmetry": "B1u (∥ c)", "relative_intensity": 64, "raman_active": false, "kinetic_energy": "O 74%, Al 23%", "motion": "stretches Al–O"}, {"frequency_cm-1": 664, "symmetry": "B2u (∥ b)", "relative_intensity": 63, "raman_active": false, "kinetic_energy": "O 70%, Al 28%", "motion": "stretches Al–O"}, {"frequency_cm-1": 671, "symmetry": "Ag", "relative_intensity": null, "raman_active": true, "kinetic_energy": "O 71%, Al 29%", "motion": "stretches Al–O"}, {"frequency_cm-1": 697, "symmetry": "B3g", "relative_intensity": null, "raman_active": true, "kinetic_energy": "O 76%, Al 24%", "motion": "stretches Al–O"}, {"frequency_cm-1": 702, "symmetry": "B1u (∥ c)", "relative_intensity": 20, "raman_active": false, "kinetic_energy": "O 94%", "motion": "stretches Al–O"}, {"frequency_cm-1": 748, "symmetry": "Ag", "relative_intensity": null, "raman_active": true, "kinetic_energy": "O 100%", "motion": "stretches Al–O"}]}}, "structure": {"cell": {"a": 5.832, "b": 5.8, "c": 8.196}, "sites": [["Mg", "4c", 0.25, 0.25, 0.25], ["Al", "4e", 0, 0.25, 0.6307], ["V", "4a", 0, 0, 0], ["O", "8h", 0, 0.0009, 0.2417], ["O", "8i", 0.2488, 0.25, 0.9982]], "relaxed_in": "r²SCAN+U (U = 1 eV on V)", "starting_structure": "a calculated one from the Alexandria database"}, "ground_state": {"method": "r²SCAN+U", "program": "dft", "energy_above_hull_meV_per_atom": 27, "magnetic_order": "antiferromagnetic"}, "notes_on_the_results": {"notes": ["The second strongest line, at 645 cm⁻¹, is 97% as strong as the strongest, so a small error could make them change places. No line or strength counts as a value, since the structure is unstable.", "The Born charges, as means over directions and each element's atoms, are 1.99 for Mg, 3.07 for Al, 3.16 for V and −2.06 for O. A line's dipole needn't follow from the mean Born charges, since their principal values run from 1.50 to 2.47 for Mg and from −2.76 to −1.60 for O.", "An imaginary frequency means that in r²SCAN+U the crystal would distort along that vibration. Moving the atoms along the vibration at 262i cm⁻¹ would lower the space group to C2/c."]}, "run_times": {"this_property": ["r²SCAN+U finite-difference Γ-point phonons with their ground state (28 atoms, 64 k-points, spin-polarised): 11 min on 16 vCPUs (AMD EPYC).", "r²SCAN+U single point with Berry-phase polarisation, 26 runs (28 atoms, 75 k-points, spin-polarised): 14 to 60 s each on 16 vCPUs (AMD EPYC), summing to 20 min.", "HSE06 single point (28 atoms, 18 k-points, spin-polarised): 4.0 min on 16 vCPUs (AMD EPYC).", "HSE06 DFPT permittivity and Born charges with their ground state (28 atoms, 18 k-points, further k-points of its own for the field's response, spin-polarised): 5.2 min on 32 vCPUs (AMD EPYC).", "Together these used 12 vCPU-hours."]}}